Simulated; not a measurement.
{"formula": "ScAg3", "space_group": "Pmmn", "property": "electric field gradients and quadrupole couplings", "method": {"name": "r²SCAN", "program": "dft", "known_error": "In our tests on 74 crystals, 83 quadrupole couplings of various elements lay typically 10% from the measured ones, and within 25% four times in five, though small ones can be far off."}, "notes": ["The gradients are for atoms at rest. Vzz is the tensor's principal value of largest size. A coupling is the size of eQVzz/h, for the isotope's tabulated quadrupole moment Q (Stone, IAEA, INDC(NDS)-0833, 2021). A site's number counts its element's sites in the structure's order."], "caution": "Some of these results are doubtful; see the notes after them.", "values": {"sites": {"Sc": {"Vzz_1e21_V_per_m2": -0.67, "asymmetry": 0.94, "Vzz_axis": "along a", "isotope": "45Sc", "quadrupole_coupling_size_MHz": 3.59, "highest_NQR_line_MHz": 0.696}, "Ag1": {"Vzz_1e21_V_per_m2": -4.54, "asymmetry": 0.68}, "Ag2": {"Vzz_1e21_V_per_m2": 1.05, "asymmetry": 0.8}}}, "structure": {"origin_choice": 2, "cell": {"a": 4.853, "b": 5.895, "c": 5.057}, "sites": [["Sc", "2a", 0.25, 0.25, 0.1532], ["Ag", "2b", 0.25, 0.75, 0.1677], ["Ag", "4e", 0.25, 0.5028, 0.6611]], "relaxed_in": "r²SCAN", "starting_structure": "a calculated one from the Open Quantum Materials Database"}, "ground_state": {"method": "r²SCAN", "program": "dft", "energy_above_hull_meV_per_atom": 18, "magnetic_order": "none"}, "notes_on_the_results": {"notes": ["At Ag1 and Ag2, a coarser mesh of k-points may change the gradient by up to a quarter, or by 0.04 × 10²¹ V/m² where it is small.", "Where the asymmetry is near 1, Vzz's sign and axis say little.", "The remaining notes are on the crystal's structure and ground state.", "Learned potentials relaxed some other structures of this formula and put them higher, and DFT didn't calculate them, so one may still be lower."]}, "run_times": {"this_property": ["r²SCAN single point with electric field gradients, 2 runs (8 atoms): 10 s (1,296 k-points) and 20 s (2,640 k-points) on 16 vCPUs (AMD EPYC)."]}}